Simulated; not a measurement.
{"formula": "SrSc2S4", "space_group": "Pnma", "property": "point defect", "of": {"defect": "S vacancy", "site": ["S", "4c", 0.3777, 0.25, 0.5269]}, "method": {"name": "DD-RSH-CAM supercell at one k-point, with the atoms held where r²SCAN left them after a search in PBEsol, and corrected for its size", "program": "VASP 6.6.1, with our DFT code for the band gap and the permittivities, and pydefect 0.10.1 for the correction", "known_error": "Seven anion vacancies' levels were 0.2 eV from measured ones on average."}, "notes": ["The remaining notes are on the crystal's structure and ground state.", "The gap in r²SCAN is typically 20 to 30% too narrow, by our tests."], "caution": "Some of these results are doubtful; see the notes after them.", "values": {"host_band_gap_eV": 2.76, "stable_charges": [2, 1, 0], "further_charges_may_be_stable": true, "transition_levels": [{"charges": "+2/+1", "above_valence_band_eV": null, "below_conduction_band_eV": null}, {"charges": "+1/0", "above_valence_band_eV": null, "below_conduction_band_eV": null}]}, "structure": {"cell": {"a": 11.692, "b": 3.793, "c": 13.707}, "sites": [["Sr", "4c", 0.2392, 0.25, 0.1661], ["Sc", "4c", 0.0598, 0.25, 0.3903], ["Sc", "4c", 0.0811, 0.25, 0.9014], ["S", "4c", 0.0863, 0.25, 0.5747], ["S", "4c", 0.2964, 0.25, 0.8398], ["S", "4c", 0.3777, 0.25, 0.5269], ["S", "4c", 0.4721, 0.25, 0.2844]], "relaxed_in": "r²SCAN", "starting_structure": "a measured one from the Crystallography Open Database"}, "ground_state": {"method": "r²SCAN", "program": "our DFT code", "energy_above_hull_meV_per_atom": 0, "magnetic_order": "none"}, "notes_on_the_results": {"notes": ["Charges from +2 to 0 were calculated, in a supercell of 84 atoms whose images lie 11.4 Å apart. There, at one mean-value k-point, away from Γ, VASP relaxed seven defect structures with PBEsol, and then, with r²SCAN, the best at each charge that the defect held. A relaxation stops, often at its first step in the second functional, once it is predicted to gain under 4 meV more in the first or 8 meV in the second, and that gain is counted. One that runs out of steps may have up to 50 meV left. The size correction (after Kumagai and Oba) uses a static permittivity of 15.1 to 18.8 by axis. Of three sites it is on the one that is lowest at a charge of +2, by 0.09 and 0.40 eV in PBEsol. Its other charges were started only there, and on another site its levels may differ. Of the four sites that S has, only three were calculated.", "VASP then ran DD-RSH-CAM on two of the defect's structures and on the perfect cell, with the atoms held. Those are the states that were stable in r²SCAN or might become so, and the hybrid hasn't tested any other charge. The valence-band top is the perfect cell's highest level, moved by r²SCAN's step from its k-point to the true top, and the gap of 2.8 eV is DD-RSH-CAM's by our DFT code. DD-RSH-CAM's share of exact exchange falls from 100% at short range to 16% at long range, which is the inverse of the crystal's electronic permittivity, and is half way between at 0.4 Å.", "A carrier that is widely spread in r²SCAN isn't shown to be localised in the hybrid. In so small a cell its exchange with itself and the size correction then make its level too deep, so that isn't settled.", "As the Fermi level rises through the gap, the defect's charge goes from +2 to +1, then 0. (+2/+1) isn't settled, and came out 2.41 eV above the valence-band top and 0.35 eV below the conduction-band bottom. (+1/0) isn't settled: at a charge of 0, a further electron may well be held like the one before it, but this method can't show by how much. It isn't known whether the defect can turn negative.", "Counting from the valence-band top, the study from r²SCAN's energies, in HSE06's gap of 2.3 eV, has (+2/+1) shallow, about 0.12 eV from the conduction-band bottom by a hydrogen-like model; (+1/0) shallow, about 0.031 eV from the conduction-band bottom by a hydrogen-like model.", "At a charge of +2, its 3 nearest Sc (at first 2.57 to 2.61 Å away) move about 0.3 Å outwards, and its 2 nearest Sr (at first 3.02 Å away) move about 0.15 Å outwards. At a charge of +1, with one unpaired electron and 60% of the atoms' spin on three Sc, its 3 nearest Sc (at first 2.57 to 2.61 Å away) move about 0.35 Å outwards, and its 2 nearest Sr (at first 3.02 Å away) move about 0.15 Å outwards.", "At a charge of +1, DD-RSH-CAM leaves a force of 1.1 eV/Å, net of any in the perfect cell, on an atom, so that state might gain up to some tenths of an eV by relaxing."]}, "run_times": {"this_property": ["Our DFT code, r²SCAN DFPT permittivity and Born charges with their ground state (28 atoms, 24 k-points, further k-points of its own for the field's response): 60 s on 16 vCPUs (AMD EPYC).", "Our DFT code, RPA@r²SCAN dielectric matrix at one q-point with its ground state (28 atoms, 2 k-points, 2,536 empty bands, 100 eV screening cutoff): 2.9 min on 16 vCPUs (AMD EPYC).", "Our DFT code, DD-RSH-CAM single point (28 atoms, 24 k-points): 1.9 min on 32 vCPUs (AMD EPYC).", "Our DFT code, DD-RSH-CAM's screened stand-in single point with band energies (28 atoms, 24 k-points, bands at 2 k-points): 4.8 min on 32 vCPUs (AMD EPYC).", "Our DFT code, r²SCAN single point (28 atoms, 20 k-points): 49 s on 4 vCPUs (Intel Xeon Platinum 8259CL).", "Our DFT code, HSE06 single point with band energies (28 atoms, 24 k-points, bands at 2 k-points): 4.1 min on 32 vCPUs (AMD EPYC).", "Our DFT code, r²SCAN single point with band energies (28 atoms, 48 k-points, bands at 4 k-points): 11 s on 16 vCPUs (AMD EPYC).", "Our DFT code, r²SCAN DFPT Γ-point phonons, permittivity and Born charges with their ground state (28 atoms, 24 k-points, further k-points of its own for the field's response): 2.6 min on 16 vCPUs (AMD EPYC).", "pydefect, finite-size charge corrections, 8 runs: 2 to 3 s each on 4 vCPUs, summing to 19 s.", "Its runs, timed or not, include those on the perfect crystal, and the semilocal search for the defect's structures."]}}